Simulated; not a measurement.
{"material": "amorphous SiO₂/largely crystalline HfO₂ with an oxide layer of 50% Gd and 50% Sm", "family": "dipole layers between amorphous silica and largely crystalline hafnia", "design": {"dopant": "Sm", "codopant": "Gd", "share": 50}, "added_cations_1e14_per_cm2": {"Gd": 3.63, "Sm": 3.63}, "method": "Learned potentials made this structure. NEP89 quenched the two films, and PET-MAD relaxed them, and then, with every mass set to 25 u, melted the middle of the stack at 5000 K, held it at 3200 K for 4.5 ps, cooled it to 1400 K in 9 ps and then to 100 K, and relaxed it. r²SCAN in VASP at 420 eV (PAW, Γ point, dipole correction) then relaxed it for up to 12 steps, towards 0.12 eV/Å. Atoms tagged 0 stayed where the potentials put them, and those tagged 2 moved as one body. A threshold shift is the vacuum step of a blank, which is the same stack with a layer of HfO₂, less this stack's. The learned potential is poor for open 4f shells, so it melted Y in place of Gd, and only the DFT relaxation tells the two apart. There Gd is trivalent, with its 4f electrons held in the core, so their levels are left out of the gap. The learned potential is poor for open 4f shells, so it melted Y in place of Sm, and only the DFT relaxation tells the two apart. There Sm is trivalent, with its 4f electrons held in the core, so their levels are left out of the gap. Our DFT code has no PAW file of Eu, Gd or Yb with 4f in the core, so VASP calculated these cells. The undoped ones are our DFT code's.", "check_against_measurements": "This method missed its check: for six elements, differences between mean shifts were 0.32 V off, where 0.25 was allowed and predicting no change gives 0.44. That supports a large change's direction, and not its size. The other quantities are unchecked. Measured with Gd alone, in other stacks: about −0.35 V from a cap of unknown dose, though +0.11 V without the gate's silicon overlayer (Caraveo-Frescas et al., Applied Physics Letters, 2012). No measured shift was compared for Sm.", "limits": "There is no silicon channel, gate metal or fixed charge, and the layer was put at the interface by hand. The potentials have no explicit long-range electrostatics. PET-MAD's energies favour large dipoles more than r²SCAN's do, so it probably exaggerates differences between layers. The slab's free faces can set its gap. The melt's height is fixed by an assumed volume for each oxide, which the added thickness mostly repeats.", "note": "This is one small glass. Its step scatters from glass to glass by 0.6 to 1.2 V, depending on the layer, so only the mean of many is a prediction. A state's shares are of its weight inside VASP's PAW spheres, and another division would give other shares.", "caution": "Some of these results are doubtful; see the notes after them.", "zero_of_the_shifts": "The blank only adds HfO₂ to HfO₂, which should shift nothing, yet its vacuum step lies 0.26 ± 0.05 V from that of the stack with no layer, for an unknown cause. So the zero of these shifts is unsure by about that much, and those from the blank were mostly more negative than the measured ones.", "threshold_shift_of_all_cells_V": {"mean": -0.564, "standard_error": 0.083, "cells": 127, "mean_from_the_stack_with_no_layer": -0.296}, "r2SCAN": {"vacuum_step_hafnia_less_silica_eV": -1.611, "slab_gap_eV": 3.653, "highest_filled_state_shares": {"O": 0.96, "Si": 0.02, "Hf": 0.0, "Sm": 0.0, "Gd": 0.02}, "lowest_empty_state_shares": {"O": 0.16, "Si": 0.0, "Hf": 0.68, "Sm": 0.1, "Gd": 0.06}, "threshold_shift_V": -0.229, "largest_force_left_eV_per_angstrom": 0.529, "dopants": {"Gd": {"effective_coordination_number": 4.66, "oxygen_bond_angstrom": 2.257, "share_of_its_oxygens_on_Si": 0.71, "share_of_its_oxygens_on_Hf": 0.29}, "Sm": {"effective_coordination_number": 5.4, "oxygen_bond_angstrom": 2.331, "share_of_its_oxygens_on_Si": 0.19, "share_of_its_oxygens_on_Hf": 0.76}}, "Si_O_Si_bridges": 42, "oxygens_on_one_Si": 12, "O_O_bonds": 0}, "structure_from_the_learned_potentials": {"cell_angstrom": [10.5, 10.5, 29.0], "elements": "O Si O Si O O Si Si O Si O Si O O O O Si O O O O Si Si O O O Si O O O O O Si O O O O Si O O O O Si O O Si Si Si O O O Si O O Si O O O O O O Si Si O O O O O Si Si Si Si O Hf O O Hf O O O Hf Hf O O O Hf O Hf O Hf O O Hf O O O O Hf O O O O O Hf Hf O O Hf Hf O O Hf Hf O Hf O O Hf O O O O O O O O Hf O Hf O Hf O O O O O O Hf O O O Hf Hf Hf O O O Sm O Gd Sm Sm O O Gd O Sm O O Gd O O Gd O", "tags": "00111000011111000101011110011001010101110110101111110011011000000000001111222222211212111121222212111111212122222222212111122221112212121111211111111111111111111111", "positions_angstrom": [[10.264, 2.8, 5.317], [2.263, 7.018, 6.862], [2.797, 5.264, 13.227], [5.821, 7.019, 14.896], [4.031, 7.544, 10.589], [3.798, 2.827, 8.107], [10.419, 5.594, 7.357], [8.931, 3.667, 5.826], [3.517, 6.931, 5.859], [4.343, 4.744, 13.229], [5.176, 2.152, 9.858], [3.876, 3.202, 9.657], [7.111, 3.262, 11.331], [4.468, 10.184, 10.284], [2.628, 7.058, 8.442], [5.298, 7.05, 7.682], [6.586, 6.3, 8.275], [9.783, 9.456, 12.873], [7.691, 7.498, 8.34], [9.036, 6.782, 10.652], [1.378, 5.684, 6.678], [10.12, 0.436, 12.29], [3.492, 9.048, 10.911], [9.041, 2.447, 9.744], [0.274, 0.488, 10.786], [4.754, 1.205, 6.165], [3.985, 2.627, 6.502], [7.4, 7.073, 14.604], [0.883, 0.937, 13.239], [5.816, 10.239, 8.136], [1.142, 0.468, 5.948], [3.483, 9.657, 12.472], [9.658, 3.0, 8.387], [1.868, 7.624, 13.323], [2.437, 2.69, 5.954], [3.289, 10.446, 14.872], [10.167, 6.987, 8.134], [6.641, 4.884, 11.258], [3.785, 4.875, 9.551], [5.653, 7.213, 16.5], [7.506, 3.908, 5.04], [1.921, 9.068, 10.535], [5.636, 0.593, 9.578], [3.308, 9.922, 7.258], [8.798, 1.427, 12.185], [5.055, 7.336, 6.095], [0.575, 9.711, 9.841], [9.096, 7.513, 9.259], [6.534, 5.549, 9.758], [7.098, 0.699, 10.304], [9.644, 8.999, 9.671], [1.671, 6.253, 12.458], [1.452, 8.335, 6.354], [1.031, 9.946, 8.354], [3.132, 6.35, 9.822], [2.859, 2.688, 10.794], [5.306, 8.948, 5.872], [1.894, 6.165, 10.866], [5.074, 4.854, 11.8], [5.923, 6.235, 5.23], [10.247, 4.506, 8.54], [1.723, 9.815, 6.932], [6.281, 4.722, 5.801], [6.855, 5.044, 7.29], [4.933, 3.802, 5.873], [8.547, 2.899, 7.209], [9.44, 5.187, 6.136], [0.447, 2.175, 7.802], [0.943, 2.064, 6.233], [4.836, 10.209, 6.83], [4.403, 9.727, 13.859], [7.985, 1.97, 10.861], [5.476, 0.382, 13.571], [0.763, 3.369, 17.545], [0.58, 6.265, 23.897], [0.575, 8.706, 23.958], [9.33, 2.318, 23.536], [2.326, 6.314, 21.938], [4.075, 6.263, 23.895], [2.327, 1.066, 21.954], [2.326, 7.56, 23.527], [2.258, 6.008, 19.796], [9.442, 10.307, 18.649], [9.326, 9.039, 22.145], [7.958, 1.756, 15.472], [5.829, 2.318, 23.536], [4.064, 5.248, 20.313], [3.734, 0.891, 16.767], [7.46, 7.378, 19.093], [5.923, 1.157, 19.83], [5.823, 6.318, 21.937], [0.44, 5.387, 20.305], [0.579, 4.901, 22.42], [2.327, 3.784, 22.139], [7.578, 8.706, 23.96], [0.577, 3.463, 23.955], [2.252, 7.721, 18.835], [9.327, 7.562, 23.528], [9.443, 2.281, 17.853], [4.922, 7.696, 18.991], [6.975, 9.978, 20.146], [10.061, 7.608, 18.352], [4.999, 2.305, 16.11], [9.198, 6.335, 19.665], [4.077, 10.153, 22.436], [0.357, 4.579, 16.123], [9.33, 6.314, 21.941], [8.585, 0.498, 16.822], [7.578, 10.154, 22.438], [5.828, 3.789, 22.141], [7.578, 1.021, 23.913], [2.328, 2.316, 23.536], [0.577, 10.153, 22.437], [9.331, 3.784, 22.137], [7.58, 4.9, 22.418], [0.58, 1.019, 23.913], [4.075, 8.705, 23.956], [9.667, 1.334, 19.831], [4.078, 1.019, 23.912], [4.699, 9.649, 17.244], [6.736, 0.753, 17.979], [10.41, 10.174, 16.317], [2.3, 2.438, 16.706], [5.828, 9.043, 22.149], [7.581, 3.463, 23.951], [5.828, 1.07, 21.954], [5.826, 7.561, 23.527], [4.161, 1.972, 18.744], [0.699, 9.228, 18.007], [0.765, 10.358, 20.3], [4.077, 4.9, 22.42], [2.326, 9.039, 22.145], [7.711, 2.225, 20.013], [9.328, 1.065, 21.955], [1.92, 8.38, 16.371], [7.575, 6.266, 23.891], [4.162, 0.021, 20.377], [2.481, 1.051, 19.824], [5.175, 5.564, 14.387], [0.879, 2.387, 19.572], [4.076, 3.462, 23.952], [3.684, 7.783, 17.275], [6.457, 9.071, 18.335], [5.87, 6.105, 19.748], [4.265, 3.147, 13.559], [8.984, 5.223, 18.022], [7.768, 9.114, 16.814], [3.992, 4.025, 17.249], [3.262, 5.987, 16.486], [2.903, 1.612, 12.586], [1.383, 6.188, 15.239], [7.667, 3.599, 18.324], [10.108, 7.494, 15.086], [2.158, 4.543, 18.444], [8.987, 6.998, 12.812], [4.939, 8.251, 14.212], [8.597, 7.099, 16.505], [0.27, 5.694, 13.001], [5.812, 4.734, 18.257], [6.276, 2.186, 14.31], [7.466, 5.572, 12.404], [7.612, 5.056, 20.292], [0.918, 9.345, 14.49], [2.253, 0.099, 18.084]]}, "structure_after_r2SCAN": {"cell_angstrom": [10.5, 10.5, 29.0], "elements": "O Si O Si O O Si Si O Si O Si O O O O Si O O O O Si Si O O O Si O O O O O Si O O O O Si O O O O Si O O Si Si Si O O O Si O O Si O O O O O O Si Si O O O O O Si Si Si Si O Hf O O Hf O O O Hf Hf O O O Hf O Hf O Hf O O Hf O O O O Hf O O O O O Hf Hf O O Hf Hf O O Hf Hf O Hf O O Hf O O O O O O O O Hf O Hf O Hf O O O O O O Hf O O O Hf Hf Hf O O O Sm O Gd Sm Sm O O Gd O Sm O O Gd O O Gd O", "tags": "00111000011111000101011110011001010101110110101111110011011000000000001111222222211212111121222212111111212122222222212111122221112212121111211111111111111111111111", "positions_angstrom": [[10.264, 2.8, 5.317], [2.263, 7.018, 6.862], [2.716, 5.037, 13.058], [5.635, 6.728, 14.82], [3.977, 7.383, 10.635], [3.798, 2.827, 8.107], [10.419, 5.594, 7.357], [8.931, 3.667, 5.826], [3.517, 6.931, 5.859], [4.241, 4.475, 13.12], [4.973, 2.002, 9.972], [3.762, 3.142, 9.662], [7.072, 3.169, 11.148], [4.472, 9.998, 10.272], [2.628, 7.058, 8.442], [5.298, 7.05, 7.682], [6.586, 6.3, 8.275], [9.641, 9.336, 12.841], [7.691, 7.498, 8.34], [8.988, 6.754, 10.606], [1.378, 5.684, 6.678], [10.021, 0.319, 12.323], [3.461, 8.9, 10.895], [9.09, 2.343, 9.724], [0.338, 0.407, 10.88], [4.754, 1.205, 6.165], [3.985, 2.627, 6.502], [7.19, 6.849, 14.46], [0.713, 0.813, 13.347], [5.816, 10.239, 8.136], [1.142, 0.468, 5.948], [3.425, 9.516, 12.442], [9.658, 3.0, 8.387], [1.704, 7.394, 13.173], [2.437, 2.69, 5.954], [3.172, 10.139, 14.841], [10.167, 6.987, 8.134], [6.588, 4.766, 11.181], [3.74, 4.809, 9.536], [5.531, 6.9, 16.432], [7.506, 3.908, 5.04], [1.904, 8.97, 10.491], [5.57, 0.508, 9.601], [3.308, 9.922, 7.258], [8.721, 1.329, 12.151], [5.055, 7.336, 6.095], [0.576, 9.674, 9.836], [9.088, 7.516, 9.238], [6.477, 5.542, 9.741], [7.05, 0.642, 10.271], [9.628, 9.001, 9.671], [1.549, 6.016, 12.325], [1.452, 8.335, 6.354], [1.031, 9.946, 8.354], [3.07, 6.261, 9.791], [2.625, 2.672, 10.696], [5.306, 8.948, 5.872], [1.768, 6.034, 10.734], [5.027, 4.622, 11.727], [5.923, 6.235, 5.23], [10.247, 4.506, 8.54], [1.723, 9.815, 6.932], [6.281, 4.722, 5.801], [6.855, 5.044, 7.29], [4.933, 3.802, 5.873], [8.547, 2.899, 7.209], [9.44, 5.187, 6.136], [0.447, 2.175, 7.802], [0.943, 2.064, 6.233], [4.836, 10.209, 6.83], [4.294, 9.439, 13.855], [7.975, 1.889, 10.79], [5.556, -0.079, 13.709], [0.556, 2.935, 17.393], [0.401, 5.742, 23.714], [0.396, 8.183, 23.776], [9.151, 1.796, 23.353], [2.147, 5.791, 21.755], [3.896, 5.74, 23.712], [2.148, 0.543, 21.771], [2.147, 7.037, 23.344], [2.074, 5.556, 19.648], [9.206, 9.808, 18.546], [9.147, 8.516, 21.962], [7.69, 1.574, 15.703], [5.65, 1.795, 23.353], [3.882, 4.751, 20.088], [3.611, 0.516, 16.722], [7.318, 6.825, 18.827], [5.765, 0.647, 19.684], [5.644, 5.795, 21.755], [0.284, 4.882, 20.168], [0.4, 4.378, 22.237], [2.148, 3.261, 21.956], [7.399, 8.184, 23.777], [0.398, 2.94, 23.772], [2.085, 7.312, 18.774], [9.148, 7.039, 23.346], [9.397, 1.696, 17.728], [4.764, 7.235, 18.882], [6.798, 9.457, 19.986], [9.933, 7.084, 18.254], [4.898, 1.925, 16.032], [9.019, 5.711, 19.494], [3.898, 9.63, 22.253], [0.148, 4.039, 15.887], [9.151, 5.791, 21.758], [8.453, -0.012, 16.733], [7.399, 9.631, 22.256], [5.65, 3.266, 21.958], [7.399, 0.498, 23.73], [2.149, 1.793, 23.354], [0.398, 9.63, 22.254], [9.152, 3.261, 21.954], [7.402, 4.378, 22.235], [0.402, 0.496, 23.73], [3.896, 8.182, 23.774], [9.503, 0.882, 19.675], [3.899, 0.496, 23.729], [4.544, 9.244, 17.146], [6.559, 0.259, 17.832], [10.248, 9.755, 16.258], [2.132, 1.983, 16.632], [5.649, 8.52, 21.966], [7.402, 2.94, 23.768], [5.649, 0.547, 21.771], [5.647, 7.038, 23.344], [4.016, 1.51, 18.652], [0.515, 8.759, 17.972], [0.596, 9.85, 20.101], [3.898, 4.377, 22.237], [2.147, 8.516, 21.963], [7.534, 1.735, 19.757], [9.149, 0.542, 21.772], [1.73, 7.99, 16.316], [7.396, 5.743, 23.708], [3.981, -0.474, 20.221], [2.318, 0.576, 19.672], [5.046, 5.236, 14.335], [0.745, 1.912, 19.459], [3.898, 2.939, 23.77], [3.492, 7.449, 17.222], [6.291, 8.556, 18.174], [5.73, 5.609, 19.569], [4.118, 2.869, 13.44], [8.88, 4.549, 17.905], [7.619, 8.668, 16.674], [3.808, 3.696, 17.093], [3.154, 5.702, 16.38], [2.623, 1.452, 12.414], [1.21, 5.783, 15.133], [7.388, 2.85, 17.723], [9.933, 7.158, 14.958], [1.872, 4.2, 18.217], [8.917, 6.848, 12.778], [4.671, 7.9, 14.164], [8.388, 6.572, 16.409], [0.173, 5.389, 12.851], [5.716, 4.336, 18.032], [6.155, 1.891, 14.232], [7.414, 5.394, 12.35], [7.415, 4.607, 20.179], [0.839, 9.065, 14.447], [2.11, -0.378, 17.946]]}, "notes_on_the_results": {"known_limit": "Where our DFT code holds a lanthanide's 4f shell in the core, it uses pslibrary's PAW files with an added f projector. That projector was set by agreement with VASP, so a repeat in VASP isn't wholly independent. "}, "run_times": ["melt and quench of 2 cells with the learned potential PET-MAD, 64 runs (164 atoms): 3,923 to 6,856 s each on 4 vCPUs (AMD EPYC).", "r²SCAN relaxation in VASP, 127 runs (164 atoms): 1,276 to 7,498 s each on 16 vCPUs (AMD EPYC, Intel Xeon).", "HSE06 single point in VASP, 4 runs (164 atoms): 1,474 to 2,266 s each on 16 vCPUs (AMD EPYC)."]}